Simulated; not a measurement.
{"formula": "CaMn2O4", "space_group": "Pbcm", "property": "relaxed structure and ground state", "method": {"name": "optB88-vdW", "program": "VASP 6.6.1", "in_general": "The crystal is relaxed with density functional theory in VASP, a plane-wave PAW code, using optB88-vdW, a nonlocal van der Waals functional, with spin. DFT starts from a learned potential's guess (PET-MAD or PET-OMat) where that lies near the starting structure, and from the starting structure too where the guess goes far. A few collinear magnetic orders are tried wherever a moment survives, and the relaxation keeps the starting symmetry unless such an order lowers it. All this is at 0 K, for perfectly ordered crystals, without zero-point energy, spin–orbit coupling or a Hubbard U. VASP gives the energies, forces and stresses, and our own optimiser moves the atoms and the cell, with the stress corrected for the finite cutoff.", "caveats": ["This functional's exchange is a GGA's, which makes a magnetic insulator's gap far too narrow, or closes it. In our test rev-vdW-DF2 gave NiCl₂ 1.0 eV, where HSE06 gave 4.2."]}, "notes": ["This functional's exchange is a GGA's, which makes a magnetic insulator's gap far too narrow, or closes it. In our test rev-vdW-DF2 gave NiCl₂ 1.0 eV, where HSE06 gave 4.2."], "values": {"volume_Å3_per_atom": 10.94, "density_g_per_cm3": 4.64, "formation_energy_eV_per_atom": -2.4, "band_gap_eV": 1.49, "least_direct_gap_eV": 1.49, "magnetic_order": "antiferromagnetic", "net_spin_moment_μB_per_formula_unit": 0.0, "largest_atomic_spin_moment_μB": 3.02}, "structure": {"cell": {"a": 3.181, "b": 9.937, "c": 9.686}, "sites": [["Ca", "4d", 0.1778, 0.1466, 0.25], ["Mn", "8e", 0.3047, 0.6143, 0.568], ["O", "4c", 0.0879, 0.25, 0], ["O", "4d", 0.3107, 0.8165, 0.25], ["O", "8e", 0.3071, 0.528, 0.108]], "relaxed_in": "optB88-vdW", "starting_structure": "a measured one from the Crystallography Open Database", "before_relaxation": {"space_group": "Pbcm", "cell": {"a": 3.149, "b": 9.98, "c": 9.66}, "sites": [["Ca", "4d", 0.185, 0.15, 0.25], ["Mn", "8e", 0.292, 0.613, 0.567], ["O", "4c", 0.099, 0.25, 0], ["O", "4d", 0.31, 0.814, 0.25], ["O", "8e", 0.295, 0.5263, 0.1085]]}}, "measured": ["Measured at 280 K: a = 3.149 Å, b = 9.980 Å and c = 9.660 Å (Zouari et al., Journal of Alloys and Compounds, 2003; COD 9012372). The relaxed volume is 0.8% larger. In the measured cell, the relaxed fractional coordinates put every atom within 0.05 Å of its measured place."], "notes_on_the_results": {"notes": ["Relaxed CaMn₂O₄: space group Pbcm, 28 atoms in the primitive cell, 10.94 Å³ per atom, 4.64 g/cm³", "Neighbours: Ca has 8 O at 2.29 to 2.65 Å [1 more O at 3.31 Å]. Mn has 6 O (4 at 1.89 to 1.95 and 2 at 2.44 to 2.45 Å) [MnO₆ octahedron, uneven bonds, angles 81 to 94°]. O1 has 4 Mn (2 at 1.95 and 2 at 2.45 Å, the nearest two 100° apart) and 2 Ca at 2.65 Å. O2 has 2 Mn at 1.89 Å (137° apart) and 2 Ca at 2.29 and 2.34 Å. O3 has 3 Mn (1 at 1.91, 1 at 1.92 and 1 at 2.44 Å, the nearest two 99° apart) and 2 Ca at 2.38 and 2.44 Å. The shortest Mn–Mn distance is 2.91 Å, Ca–Mn 3.16 Å and Ca–Ca 3.18 Å.", "Formation energy: −2.400 eV per atom, from fcc Ca (space group Fm-3m), antiferromagnetic γ-Mn (space group I4/mmm, not its usual form) and O₂ molecules.", "Magnetism: antiferromagnetic, with no net moment. Spins are opposed in all of the Mn–Mn pairs at 2.91 Å and in all at 3.00 Å. The pairs that O bridges at over 140° are Mn–O–Mn at 4.37 Å (168°), all parallel. The moments within atomic spheres, whose radii are about 0.4 of each atom's shortest bond and so grow with it, are Mn ±3.02, O3 ±0.03 μB.", "This is the lowest state found from 25 collinear starts. On the structure relaxed from parallel spins, rougher runs with fewer k-points give the states these energies in meV per Mn, by the share of Mn–Mn pairs that are opposed: this order (all at 2.91 Å, all at 3.09 Å, all at 3.17 Å, none at 3.22 Å, all at 3.51 Å and none at 4.43 Å), −103; none at 2.91 Å, all at 3.09 Å, all at 3.17 Å, all at 3.22 Å, all at 3.51 Å and none at 4.43 Å, −81; all at 2.91 Å, all at 3.09 Å, all at 3.17 Å, none at 3.22 Å, none at 3.51 Å and none at 4.43 Å, −79; all at 2.91 Å, none at 3.09 Å, none at 3.17 Å, all at 3.22 Å, all at 3.51 Å and none at 4.43 Å, −77; all at 2.91 Å, none at 3.09 Å, all at 3.17 Å, none at 3.22 Å, all at 3.51 Å and all at 4.43 Å, −70; parallel, 0. With each relaxed and with the full k-points, this state lies 114 meV per Mn below parallel spins. The list leaves out further states, from −70 up.", "Band gap (optB88-vdW): 1.49 eV, direct. That is in the zone of the magnetic cell, which is twice as large as the crystal's primitive cell and folds its bands."]}, "run_times": {"this_calculation": ["The learned potential PET-OMat, first guess at the structure, which DFT may not use (28 atoms): 10 s on 4 vCPUs (AMD EPYC).", "VASP, optB88-vdW single point, 30 runs (spin-polarised): from 2.4 min (28 atoms, 32 k-points, light settings) to 26 min (56 atoms, 45 k-points) on 32 vCPUs, summing to 4.3 h.", "The learned potential PET-OMat, finite-difference Hessian to precondition DFT's relaxation, 3 runs: from 12 s to 14 s (both of those: 28 atoms) on 4 vCPUs (Intel Xeon), summing to 39 s.", "VASP, optB88-vdW relaxation, 3 runs (spin-polarised): from 13 min (28 atoms, 20 k-points, 4 steps) to 70 min (56 atoms, 12 k-points, 5 steps) on 32 vCPUs (AMD EPYC), summing to 99 min.", "VASP, optB88-vdW single point with band energies (56 atoms, 45 k-points, bands at 58 k-points, spin-polarised): 2.0 h on 32 vCPUs (AMD EPYC).", "Together these used 257 vCPU-hours."]}}